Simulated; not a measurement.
{"formula": "Hf2ZrAlN", "space_group": "Cmcm", "property": "plasma frequency and Fermi velocity", "method": {"name": "r²SCAN", "program": "The DFT code and BoltzTraP2 26.3.1", "known_error": "In our tests on 28 metals, its plasma frequencies missed the measured ones by 13% in the median and were mostly too high, most of all in the magnets Fe and FeSn, at 1.7 and 2.6 times the measured."}, "notes": ["BoltzTraP2 interpolated the bands from 551 irreducible k-points. The sums over the Fermi surface are at 300 K, without spin–orbit coupling. The plasma frequency is Drude's, unscreened. All electrons are taken to have one mean free path λ, which isn't calculated. Correlations that make electrons heavier are left out."], "values": {"plasma_frequency_eV": 3.91, "rms_fermi_velocity_1e5_m_per_s": 4.61, "resistivity_times_mean_free_path_1e-16_ohm_m2": 15.6, "lowest_plasma_frequency_eV": 1.88, "highest_plasma_frequency_eV": 5.67, "resistivity_times_mean_free_path_along_best_axis_1e-16_ohm_m2": 8.06, "resistivity_times_mean_free_path_along_worst_axis_1e-16_ohm_m2": 54.5}, "structure": {"cell": {"a": 3.324, "b": 11.343, "c": 8.96}, "sites": [["Hf", "8f", 0, 0.3716, 0.0405], ["Zr", "4c", 0, 0.0437, 0.25], ["Al", "4c", 0, 0.7491, 0.25], ["N", "4a", 0, 0, 0]], "relaxed_in": "r²SCAN", "starting_structure": "a calculated one, made by putting other elements into a structure from the Materials Project or the Crystallography Open Database and relaxing it with the learned potential PET-OMat"}, "ground_state": {"method": "r²SCAN", "program": "dft", "energy_above_hull_meV_per_atom": 1, "magnetic_order": "none"}, "notes_on_the_results": {"notes": ["The plasma frequency is 5.67 eV along a, 3.19 along c and 1.88 along b, with a root mean square of 3.91. On their own k-mesh, these sums have 0.47 states per eV and atom at the Fermi level.", "The resistivity times λ is 8.06 × 10⁻¹⁶ Ω m² along a, 20.2 along c and 54.5 along b, with a harmonic mean of 15.6."]}, "run_times": {"this_property": ["r²SCAN single point with band energies, 5 runs (10 atoms, 288 k-points): from 13 s (bands at 88 k-points) to 22 s (bands at 551 k-points) on 16 vCPUs (AMD EPYC), summing to 89 s.", "BoltzTraP2, band interpolation and Boltzmann transport, 3 runs (10 atoms, 8 bands): from 3 s (88 irreducible k-points) to 4 s (551 irreducible k-points) on 4 vCPUs (Intel Xeon), summing to 11 s.", "Together these used 24 vCPU-minutes."]}}